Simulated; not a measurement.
{"formula": "KMgBO3", "space_group": "P2_13", "property": "lattice thermal conductivity", "of": {"temperature_K": 600}, "method": {"name": "the phonons' Boltzmann equation with three-phonon, four-phonon and isotope scattering, and wave-like tunnelling between branches, on forces from r²SCAN", "program": "The DFT code, phono3py 4.13 and FourPhonon 1.3, with our own scripts for the force constants", "known_error": "In our test of r²SCAN near 300 K on 7 crystals with such strongly damped phonons, it was typically a factor of 1.4 from the measured value, and mostly too low."}, "notes": ["The conductivity is a mean over directions, for the perfect lattice as it is at 0 K, whether or not that survives to this temperature.", "The force constants were fitted to the forces in 58 randomly displaced supercells, with Born charges found by perturbation theory with r²SCAN.", "The strongest bonds set the cubic forces' share, which says little of a loosely held atom.", "The carriers' medians are weighted by the heat that each mode carries, and that of the free path needn't be the product of the other two. These medians follow whichever modes still carry the heat, so more scattering can raise them.", "Branches are counted from the lowest at each wavevector.", "The phonons' mesh has 343 wavevectors, and a listed mode's share of the heat is that of all its equivalent wavevectors together. The modes nearest Γ also stand for the longer waves that the mesh misses, so their shares, and those of the lowest frequencies, depend on the mesh. The four-phonon rates are sampled at random, so the lifetime and share of a mode that is scattered mostly that way can be far off.", "Tunnelling between branches is in the conductivity, and is left out of the shares of the heat and of the medians.", "Wavevectors q are in the reciprocal axes of the conventional cell.", "The remaining notes are on the crystal's structure and ground state.", "The gap in r²SCAN is typically 20 to 30% too narrow, by our tests."], "caution": "Some of these results are doubtful; see the notes after them.", "structure": {"cell": {"a": 6.813}, "sites": [["K", "4a", 0.1152, 0.1152, 0.1152], ["Mg", "4a", 0.3939, 0.3939, 0.3939], ["B", "4a", 0.8444, 0.8444, 0.8444], ["O", "12b", 0.0047, 0.3345, 0.7891]], "relaxed_in": "r²SCAN", "starting_structure": "a measured one from the Crystallography Open Database"}, "values": {"conductivity_W_per_m_K": 1.4, "isotopically_pure_conductivity_W_per_m_K": 1.5, "conductivity_in_100_nm_grains_W_per_m_K": 1.3, "frequency_below_which_heat_is_carried_in_100_nm_grains_cm-1": {"50%": 67, "90%": 186}, "percent_of_heat_by_the_lowest_three_branches_in_100_nm_grains": 77, "lattice_thermal_diffusivity_mm2_per_s": 0.53, "isochoric_heat_capacity_MJ_per_m3_K": 2.73, "heat_carriers": {"median_free_path_nm": 6.1, "median_speed_km_per_s": 2.9, "median_lifetime_ps": 1.9, "percent_of_heat_capacity_that_carries_half_the_heat": 0.78}, "frequency_below_which_heat_is_carried_cm-1": {"50%": 60, "90%": 168}, "percent_of_heat_by_frequency_cm-1": {"0 to 50": 35, "50 to 100": 47, "100 to 150": 7, "150 to 200": 3, "200 to 250": 2, "250 to 300": 3, "over 300": 3}, "percent_of_heat_by_branch": {"1": 27, "2": 26, "3": 26, "4": 3, "5": 1, "6": 1, "7 to 72": 16}, "modes_that_carry_the_most_heat": [{"branch": 3, "at": "q = (1/7, 0, 0)", "equivalent_wavevectors": 6, "frequency_cm-1": 41, "speed_km_per_s": 5.8, "lifetime_ps": 5.6, "percent_of_heat": 9.1}, {"branch": 3, "at": "q = (1/7, 1/7, 0)", "equivalent_wavevectors": 12, "frequency_cm-1": 60, "speed_km_per_s": 5.8, "lifetime_ps": 2.4, "percent_of_heat": 6.4}, {"branch": 1, "at": "q = (1/7, 0, 0)", "equivalent_wavevectors": 6, "frequency_cm-1": 23, "speed_km_per_s": 3.3, "lifetime_ps": 10, "percent_of_heat": 5.4}, {"branch": 2, "at": "q = (1/7, 0, 0)", "equivalent_wavevectors": 6, "frequency_cm-1": 23, "speed_km_per_s": 3.2, "lifetime_ps": 10, "percent_of_heat": 5.2}, {"branch": 1, "at": "q = (1/7, 1/7, 0)", "equivalent_wavevectors": 12, "frequency_cm-1": 29, "speed_km_per_s": 2.9, "lifetime_ps": 5.7, "percent_of_heat": 3.8}, {"branch": 2, "at": "q = (1/7, 1/7, 0)", "equivalent_wavevectors": 12, "frequency_cm-1": 33, "speed_km_per_s": 3.2, "lifetime_ps": 4.6, "percent_of_heat": 3.8}, {"branch": 3, "at": "q = (1/7, 1/7, 1/7)", "equivalent_wavevectors": 8, "frequency_cm-1": 73, "speed_km_per_s": 5.4, "lifetime_ps": 1.8, "percent_of_heat": 2.6}, {"branch": 2, "at": "q = (2/7, 1/7, 1/7)", "equivalent_wavevectors": 24, "frequency_cm-1": 55, "speed_km_per_s": 3.0, "lifetime_ps": 2.3, "percent_of_heat": 2.5}], "heat_capacity_weighted_anharmonic_linewidth_percent_of_frequency": 7.1, "cubic_forces_at_classical_thermal_displacements_percent_of_harmonic": 20, "four_phonon_percent_of_heat_carrying_phonons_scattering": 18, "tunnelling_percent_of_conductivity": 38}, "ground_state": {"method": "r²SCAN", "program": "dft", "energy_above_hull_meV_per_atom": 1, "magnetic_order": "none"}, "notes_on_the_results": {"notes": ["The conductivity would be 17% higher without four-phonon scattering, and unchanged in the relaxation-time approximation.", "Our own correction for the longest sound waves, which phono3py's mesh samples poorly, gives 9% of the conductivity.", "The grains' walls are taken to scatter every phonon. The conductivity in grains includes 0.56 W/(m K) of tunnelling, which was calculated again with the walls' scattering added to the modes' widths.", "Tunnelling isn't calculated again for the mean values without four-phonon scattering and with one isotope of each element, but is held at 0.56 W/(m K).", "By the fitted force constants, the lowest optical mode at Γ is 102 cm⁻¹, with 43% of its kinetic energy on O and 42% on K; and the lowest mode of the waves that double the cell, at X, is 76 cm⁻¹, moving the atoms mostly across the wavevector, with 39% of its kinetic energy on K, 38% on O and 16% on Mg. A mode can be low because its atoms are heavy, so these shares needn't show which atom is held most loosely.", "At 600 K its phonons are strongly damped. Heat then also shifts their frequencies, which is left out, and can change the value by a third or more.", "A separate calculation of its harmonic spectrum, by frozen waves, found no imaginary mode at its own wavevectors."]}, "run_times": {"this_property": ["Drawing of randomly displaced supercells: 2 s on 4 vCPUs (AMD EPYC).", "r²SCAN single point, 62 runs: from 6 s (72 atoms, 4 k-points) to 23 s (120 atoms, 2×2×2 k-mesh) on 16 vCPUs (AMD EPYC), summing to 11 min.", "r²SCAN DFPT permittivity and Born charges with their ground state (24 atoms, 32 k-points, further k-points of its own for the field's response): 11 s on 16 vCPUs (AMD EPYC).", "phono3py and FourPhonon, phonon Boltzmann transport with three-phonon scattering and randomly sampled four-phonon processes, after a fit of force constants to given forces (24 atoms, 343 three-phonon q-points): 3.8 min on 16 vCPUs (AMD EPYC).", "Together these used 4.1 vCPU-hours."]}}